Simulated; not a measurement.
{"formula": "CaY5Zn4", "space_group": "P4/mmm", "property": "a calculation that gave no result", "of": {"calculation": "magnetocrystalline anisotropy", "settings": {"functional": "r2SCAN", "self-consistent": false}}, "method": {"name": "magnetocrystalline anisotropy, for the crystal as relaxed in r²SCAN", "program": "dft"}, "caution": "The crystal's structure or ground state is in some doubt; see the notes after the results.", "structure": {"cell": {"a": 3.588, "c": 19.867}, "sites": [["Ca", "1a", 0, 0, 0], ["Y", "1d", 0.5, 0.5, 0.5], ["Y", "2h", 0.5, 0.5, 0.1474], ["Y", "2h", 0.5, 0.5, 0.3222], ["Zn", "2g", 0, 0, 0.2326], ["Zn", "2g", 0, 0, 0.4106]], "relaxed_in": "r²SCAN", "starting_structure": "a calculated one from the Alexandria database"}, "ground_state": {"method": "r²SCAN", "program": "dft", "energy_above_hull_meV_per_atom": 31, "magnetic_order": "ferromagnetic", "kind_of_order_is_decided_in_this_method": false}, "notes_on_the_results": {"notes": ["The anisotropy is not settled, since the spins' response to spin–orbit coupling could not be solved.", "The remaining notes are on the crystal's structure and ground state.", "The magnetic order is undecided, since a rougher run with opposed spins, which are slight within the atomic spheres, ended near or below parallel spins and wasn't followed up. DFT often gives a metal weak moments that the real one lacks, so this one's may not be real."]}, "run_times": {"this_calculation": ["r²SCAN single point with force-theorem magnetic anisotropy, stopped by an error (10 atoms, 162 k-points, spin-polarised): 37 s on 16 vCPUs (AMD EPYC)."]}}